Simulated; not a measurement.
{"formula": "Ca4AlTi3Si4O19F", "space_group": "P-1", "property": "effective masses", "method": {"name": "r²SCAN without spin–orbit coupling or phonons, as the bare bands' conductivity masses, averaged over each edge's carriers at 300 K", "program": "The DFT code and BoltzTraP2 26.3.1", "known_error": "We have no test on bands as narrow as its holes', whose masses depend strongly on the functional, and whose real carriers often hop as small polarons, while in our tests the electrons' masses of 12 semiconductors were 8% off HSE06's."}, "notes": ["A carrier's mass is the harmonic mean over directions.", "The distance to the next band is the least at one k-point, among the states within 0.1 eV of the edge.", "Values are capped at 50 mₑ. A heavier mass is only rough, and the interpolation's noise can make it far too light.", "The calculated cell is nearly 4 copies of a smaller one. That folds the bands, so the next band can be the same one, brought from another wavevector.", "The remaining notes are on the crystal's structure and ground state.", "In a wide-gap oxide of Ti, V, Nb, Ta, Mo or W, the gap in r²SCAN is typically 0 to 15% below the measured edge of absorption, by our tests."], "structure": {"cell": {"a": 5.418, "b": 7.016, "c": 19.793, "alpha": 89.07, "beta": 83.59, "gamma": 75.81}, "sites": [["Ca", "2i", 0.0874, 0.3293, 0.417], ["Ca", "2i", 0.1623, 0.4204, 0.8355], ["Ca", "2i", 0.3364, 0.0828, 0.6692], ["Ca", "2i", 0.4194, 0.1641, 0.0815], ["Al", "1a", 0, 0, 0], ["Al", "1c", 0, 0.5, 0], ["Ti", "1f", 0.5, 0, 0.5], ["Ti", "1h", 0.5, 0.5, 0.5], ["Ti", "2i", 0.2509, 0.2472, 0.2483], ["Ti", "2i", 0.2512, 0.7468, 0.2473], ["Si", "2i", 0.1019, 0.8289, 0.4193], ["Si", "2i", 0.1439, 0.9249, 0.8338], ["Si", "2i", 0.3508, 0.5818, 0.6717], ["Si", "2i", 0.3965, 0.6689, 0.0754], ["O", "2i", 0.0652, 0.2077, 0.1681], ["O", "2i", 0.0662, 0.7278, 0.6892], ["O", "2i", 0.0913, 0.1088, 0.7811], ["O", "2i", 0.0951, 0.7438, 0.3434], ["O", "2i", 0.1494, 0.0043, 0.9104], ["O", "2i", 0.158, 0.6448, 0.4718], ["O", "2i", 0.1611, 0.514, 0.2306], ["O", "2i", 0.1827, 0.0254, 0.563], ["O", "2i", 0.1861, 0.5358, 0.0736], ["O", "2i", 0.3097, 0.4631, 0.9423], ["O", "2i", 0.3122, 0.9608, 0.4206], ["O", "2i", 0.3278, 0.8617, 0.026], ["O", "2i", 0.3407, 0.9791, 0.265], ["O", "2i", 0.3445, 0.4968, 0.5958], ["O", "2i", 0.4025, 0.7497, 0.1523], ["O", "2i", 0.4068, 0.3978, 0.7241], ["O", "2i", 0.41, 0.2678, 0.4827], ["O", "2i", 0.4295, 0.7799, 0.8154], ["O", "2i", 0.4392, 0.2861, 0.3271], ["F", "2i", 0.0797, 0.2337, 0.018]], "relaxed_in": "r²SCAN", "starting_structure": "a calculated one from the Materials Project"}, "values": {"electron_mass_mₑ": 2.2, "electron_masses_by_direction_mₑ": {"along b": 0.79, "at 6° from the normal to the bc plane": 8.3, "normal to the ab plane": "over 50"}, "electron_density_of_states_mass_mₑ": 3.4, "effective_density_of_conduction_states_at_300_K_per_cm3": 1.6e+20, "distance_to_the_next_conduction_band_eV": 0.02, "hole_mass_mₑ": 8.3, "hole_masses_by_direction_mₑ": {"at 8° from [110]": 5.2, "at 24° from [1−10]": 7.8, "at 3° from c": 25}, "hole_density_of_states_mass_mₑ": 7.7, "effective_density_of_valence_states_at_300_K_per_cm3": 5.4e+20, "distance_to_the_next_valence_band_eV": 0.0}, "ground_state": {"method": "r²SCAN", "program": "dft", "energy_above_hull_meV_per_atom": 3, "magnetic_order": "none"}, "notes_on_the_results": {"notes": ["Electrons: 0.79 mₑ along b, 8.34 at 6° from the normal to the bc plane and 3600 normal to the ab plane, with a harmonic mean of 2.18. Their density-of-states mass, with all bands and valleys, is 3.38 mₑ. At the edge's own wavevector, the next band lies 0.04 eV higher. Among the states within 0.1 eV of the edge, that vertical distance falls to about 0.02 eV."]}, "run_times": {"this_property": ["r²SCAN single point with band energies, 6 runs (64 atoms, 16 k-points): from 14 s (bands at 1 k-point) to 2.3 min (bands at 320 k-points) on 16 vCPUs (AMD EPYC), summing to 7.8 min.", "BoltzTraP2, band interpolation and Boltzmann transport (64 atoms, 27 bands, 540 irreducible k-points): 6 s on 4 vCPUs (AMD EPYC).", "Together these used 2.1 vCPU-hours."]}}